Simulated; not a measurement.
{"formula": "InAlSb2", "space_group": "I-42d", "property": "point defect", "of": {"defect": "Sb on In's site"}, "method": {"name": "r²SCAN+rVV10 supercell at one k-point, searched from several starting structures in PBEsol, corrected for its size, and set against HSE06's band edges", "program": "VASP 6.6.1, with our DFT code for the band edges and the permittivity, and pydefect 0.10.1 for the correction", "known_error": "This sort of defect wasn't checked systematically, but donors' levels deeper than 0.1 eV were 0.4 eV from measured ones on average, and anion vacancies' 0.6 eV; formation energies were 0.5 eV off for Schottky and Frenkel pairs, nearly all in halides, and a like calculation of neutral oxygen vacancies was 0.8 eV off."}, "notes": ["Charges from +2 to 0 were calculated, in a supercell of 48 atoms whose images lie 11.8 Å apart. There, at one mean-value k-point, away from Γ, VASP relaxed seven defect structures with PBEsol, and then, with r²SCAN+rVV10, the best at each charge that the defect held. A relaxation stops, often at its first step in the second functional, once it is predicted to gain under 4 meV more in the first or 8 meV in the second, and that gain is counted. One that runs out of steps may have up to 50 meV left. The size correction (after Kumagai and Oba) uses a static permittivity of 13.6 to 13.8 by axis.", "Only the nearest neighbours are listed, so longer bonds may be left out.", "The remaining notes are on the crystal's structure and ground state.", "Without spin–orbit coupling, a narrow gap in r²SCAN+rVV10 of a compound of Sb, Te, Hg or Tl can be too wide as well as too narrow.", "With spin–orbit coupling a gap in r²SCAN+rVV10 is usually too narrow, so it needn't be nearer the real one than the gap without."], "caution": "Some of these results are doubtful; see the notes after them.", "structure": {"cell": {"a": 6.335, "c": 12.634}, "sites": [["In", "4a", 0, 0, 0], ["Al", "4b", 0, 0, 0.5], ["Sb", "8d", 0.271, 0.25, 0.125]], "relaxed_in": "r²SCAN+rVV10", "starting_structure": "a calculated one from the Alexandria database"}, "values": {"host_band_gap_eV": 1.33, "stable_charges": [2, 1, 0], "further_charges_may_be_stable": true, "transition_levels": [{"charges": "+2/+1", "above_valence_band_eV": 0.24, "below_conduction_band_eV": 1.08}, {"charges": "+1/0", "above_valence_band_eV": 0.66, "below_conduction_band_eV": 0.67}], "formation_energy_with_fermi_level_at_valence_band_top_eV": {"+2": 0.49, "+1": 0.74, "0": 1.4}, "formation_energy_with_fermi_level_in_mid_gap_eV": 1.4, "growth_for_these_energies": {"favours_the_defect": "most", "chemical_potentials_from_elements_at_0_K_eV": {"Sb": 0.0, "In": -0.41}, "in_equilibrium_with": ["elemental Sb", "solid AlSb from the Materials Project"]}, "opposite_growth": {"chemical_potentials_from_elements_at_0_K_eV": {"Sb": -0.41, "In": 0.0}, "in_equilibrium_with": ["elemental In", "solid AlSb from the Materials Project"], "adds_to_formation_energy_eV": 0.82}, "unpaired_electrons": {"+2": 0, "+1": 1, "0": 0}, "capture_of_a_carrier": {"charge_before": 1, "captures": "electron", "zero_phonon_line_eV": 0.67, "relaxation_energy_eV": 0.11, "mean_phonon_energy_meV": 24, "huang_rhys_factor": 4.6, "classical_barrier_to_nonradiative_capture_eV": 0.74, "emission_peak_if_radiative_eV": 0.56, "emission_width_at_300_K_eV": 0.18}}, "ground_state": {"method": "r²SCAN+rVV10", "program": "our DFT code", "energy_above_hull_meV_per_atom": 0, "magnetic_order": "none"}, "notes_on_the_results": {"notes": ["Aligned by the mean electrostatic potential, HSE06's valence-band top lies 0.17 eV below r²SCAN+rVV10's, and its conduction-band bottom 0.07 eV above r²SCAN+rVV10's, whose gap is 1.09 eV with the supercell's settings. These values leave out spin–orbit coupling, which narrows the ground state's gap by 0.20 eV. Unless it is said below, a deep level stays put while those edges move, so its depth changes by that edge's shift.", "At a charge of +2, it has 4 Sb at 2.86 Å, where In had 4 Sb at 2.82 Å. At a charge of +1, with one unpaired electron and 78% of the atoms' spin on five Sb, it has 4 Sb at 2.92 Å, where In had 4 Sb at 2.82 Å. At a charge of 0, it has 4 Sb at 2.95 Å, where In had 4 Sb at 2.82 Å.", "At a charge of +1 the defect can capture an electron from the conduction-band bottom, which frees 0.67 eV. The atoms then move, by 2.0 amu^½ Å in mass-weighted distance, and give 0.11 eV to phonons, so the emission peaks at 0.56 eV. By the forces that set off that motion, the phonons' mean energy is 24 meV, and so the Huang–Rhys factor is 4.6. That makes the band 0.12 eV wide at half its height in the cold, and 0.18 eV at 300 K. The two states' parabolas cross 0.74 eV up, which is the classical barrier to capture without light. Any error in HSE06's gap passes into these energies. Stiff modes rule the phonons' mean energy, so the Huang–Rhys factor is a lower bound. In our tests in GaN, this method's emission peaks were 0.15 to 0.9 eV too low.", "No run was made at a negative charge, since the search stops where PBEsol shows no level of the defect's own for more electrons, so such a state isn't ruled out. That near the valence-band top, and at so high a charge, (+2/+1) may not lie in the gap at all, given the error of the correction for the cell's size."]}, "run_times": {"this_property": ["Our DFT code, r²SCAN single point, 2 runs (8 atoms): 6 s (36 k-points) and 11 s (147 k-points) on 4 vCPUs (AMD EPYC).", "Our DFT code, r²SCAN single point with band energies, 3 runs (8 atoms): from 6 s (36 k-points, bands at 7 k-points) to 11 s (36 k-points, bands at 39 k-points) on 4 vCPUs (AMD EPYC), summing to 26 s.", "Our DFT code, HSE06 single point with band energies (8 atoms, 75 k-points, bands at 2 k-points): 57 s on 16 vCPUs (AMD EPYC).", "Our DFT code, r²SCAN DFPT Γ-point phonons, permittivity and Born charges with their ground state (8 atoms, 5×5×5 k-mesh, further k-points of its own for the field's response): 41 s on 16 vCPUs (AMD EPYC).", "pydefect, finite-size charge corrections, 6 runs: 2 to 3 s each on 4 vCPUs (AMD EPYC), summing to 14 s.", "Its runs, timed or not, include those on the perfect crystal, and any on an element, but not those behind its hull of competing phases."]}}